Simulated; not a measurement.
{"formula": "Na2BeF4", "space_group": "P2_1/c", "property": "Seebeck coefficient against doping and temperature", "of": {"carriers": "holes"}, "method": {"name": "Boltzmann equation at a constant relaxation time, on r²SCAN's bands with spin–orbit coupling", "program": "The DFT code and BoltzTraP2 26.3.1", "known_error": "In our only tests with gaps over 1 eV in r²SCAN, on three oxides and TiCoSb, whose gaps reach 2.2 eV, it fell short of all 14 measured coefficients, typically by a third."}, "notes": ["BoltzTraP2 interpolated the bands from 92 k-points that symmetry leaves distinct, and misses further points near the edges by about 1 meV.", "Each mass is that of one parabolic band with as many holes and the same conductivity or Seebeck coefficient.", "The values without an axis are for grains of all orientations side by side. In so low a symmetry the axes are the conductivity's principal ones, which are found anew at each doping and temperature.", "While one sign of carrier conducts, the coefficient depends on how the relaxation time changes with energy, and not on its length. The second set of values has scattering in proportion to the density of states, which in doped crystals missed measurements by more, nearly always falling short, and sometimes had the wrong sign.", "Doping only moves the Fermi level in the static crystal's bands, which is crude at 10²¹ per cm³. Phonon drag and polarons are left out, and whether the crystal can be so doped or so heated isn't calculated.", "The remaining notes are on the crystal's structure and ground state.", "The gap of a halide in r²SCAN is typically 25 to 35% too narrow, by our tests."], "caution": "Some of these results are doubtful; see the notes after them.", "structure": {"cell": {"a": 5.533, "b": 7.926, "c": 8.773, "beta": 118.44}, "sites": [["Na", "4e", 0.0865, 0.1562, 0.3735], ["Na", "4e", 0.3531, 0.0137, 0.1338], ["Be", "4e", 0.2544, 0.6952, 0.9621], ["F", "4e", 0.0154, 0.6821, 0.433], ["F", "4e", 0.1743, 0.6067, 0.7896], ["F", "4e", 0.2876, 0.5644, 0.1015], ["F", "4e", 0.4818, 0.1957, 0.9777]], "relaxed_in": "r²SCAN", "starting_structure": "a measured one from the Crystallography Open Database"}, "values": {"net_doping_per_cm3": [1e+18, 1e+19, 1e+20, 1e+21], "seebeck_coefficient_microvolt_per_K": {"300 K": [859, 661, 463, 266], "600 K": [914, 715, 517, 318], "900 K": [939, 740, 542, 343]}, "seebeck_coefficient_with_scattering_by_density_of_states_microvolt_per_K": {"300 K": [854, 656, 458, 266], "600 K": [911, 713, 514, 316], "900 K": [934, 736, 538, 339]}, "seebeck_coefficient_by_axis_microvolt_per_K": {"best conducting": {"300 K": [863, 665, 467, 269], "600 K": [909, 710, 512, 313], "900 K": [929, 731, 532, 333]}, "second": {"300 K": [844, 646, 448, 251], "600 K": [918, 720, 521, 324], "900 K": [946, 748, 549, 350]}, "third": {"300 K": [882, 683, 485, 286], "600 K": [920, 722, 523, 324], "900 K": [951, 753, 555, 356]}}, "conductivity_over_relaxation_time_1e18_per_ohm_m_s": {"300 K": [0.00056, 0.0056, 0.055, 0.53], "600 K": [0.00042, 0.0042, 0.042, 0.41], "900 K": [0.00035, 0.0035, 0.035, 0.34]}, "conductivity_over_relaxation_time_by_axis_1e18_per_ohm_m_s": {"best conducting": {"300 K": [0.00082, 0.0082, 0.082, 0.79], "600 K": [0.00063, 0.0063, 0.062, 0.61], "900 K": [0.0005, 0.005, 0.05, 0.49]}, "second": {"300 K": [0.00059, 0.0059, 0.058, 0.55], "600 K": [0.00043, 0.0043, 0.042, 0.42], "900 K": [0.00036, 0.0036, 0.036, 0.36]}, "third": {"300 K": [0.00026, 0.0026, 0.026, 0.25], "600 K": [0.00022, 0.0022, 0.022, 0.21], "900 K": [0.00019, 0.0019, 0.019, 0.18]}}, "fermi_level_below_the_valence_band_top_eV": {"300 K": [-0.21, -0.15, -0.09, -0.03], "600 K": [-0.46, -0.34, -0.22, -0.1], "900 K": [-0.73, -0.55, -0.37, -0.19]}, "conductivity_mass_in_electron_masses": {"300 K": [51, 51, 51, 53], "600 K": [67, 67, 67, 68], "900 K": [81, 81, 81, 82]}, "seebeck_mass_in_electron_masses": {"300 K": [17, 17, 17, 17], "600 K": [13, 13, 13, 13], "900 K": [10, 10, 10, 10]}, "highest_power_factor_over_relaxation_time_1e10_W_per_m_K2_s": {"300 K": 3.8, "600 K": 4.2, "900 K": 4.0}, "doping_at_that_power_factor_per_cm3": {"300 K": 1e+21, "600 K": 1e+21, "900 K": 1e+21}, "seebeck_coefficient_at_that_power_factor_microvolt_per_K": {"300 K": 266, "600 K": 318, "900 K": 343}, "gap_of_these_bands_eV": 7.8}, "ground_state": {"method": "r²SCAN", "program": "dft", "energy_above_hull_meV_per_atom": 0, "magnetic_order": "none"}, "notes_on_the_results": {"notes": ["The holes are so heavy that they may hop rather than move in bands, which the calculation assumes.", "The bands have a gap of 7.80 eV, against a gap of 7.80 eV without spin–orbit coupling.", "Within 0.3 eV of their top, the valence bands have maxima at Γ (one valley), at Γ (one valley, 0.03 eV lower), at the zone-boundary point k = (0.5, 0.5, −0.5) (one valley, 0.03 eV lower), at Γ (one valley, 0.05 eV lower) and further off at other points. Here k is in the reciprocal axes of the conventional cell. Valleys with a barrier of under 15 meV between them count as one.", "The highest power factor is sought among the dopings of 10¹⁷ to 10²¹ per cm³ that give the coefficient the carriers' own sign, and leave the Fermi level within 0.5 eV of the gap. At 300, 600 and 900 K it is still rising at one of those limits."]}, "run_times": {"this_property": ["r²SCAN+SOC single point with band energies, 3 runs (28 atoms, 36 k-points): from 8 s (bands at 5 k-points) to 50 s (bands at 65 k-points) on 16 vCPUs, summing to 76 s.", "BoltzTraP2, band interpolation and Boltzmann transport (28 atoms, 30 bands, 92 irreducible k-points): 10 s on 4 vCPUs (AMD EPYC).", "BoltzTraP2, band interpolation and search for valleys (28 atoms, 30 bands, 92 irreducible k-points): 4 s on 4 vCPUs (AMD EPYC).", "Together these used 21 vCPU-minutes."]}}